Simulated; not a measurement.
{"formula": "(NH4)4Rh(NO3)Cl6", "space_group": "R32", "property": "phonon spectrum", "method": {"name": "harmonic phonons by finite displacements in r²SCAN+rVV10", "program": "Our DFT code for the forces and phonopy 4.13 for the interpolation, with our own scripts for the force constants and sums", "known_error": "In our tests of r²SCAN, 11 of 136 crystals with a measured structure had an imaginary mode, and in 7 crystals whose lowest mode was at 20i to 73i cm⁻¹, VASP's lay within 9 cm⁻¹ of it."}, "notes": ["The force constants are from frozen waves at 4 distinct wavevectors, on a superlattice that is at least 13 Å across.", "The LO–TO splitting is from Born charges and ε∞ found by perturbation theory in our DFT code with r²SCAN.", "The optical frequencies at Γ are without the shift of the longitudinal modes.", "The zone's boundary is listed only where a wave doubles the cell.", "The low modes, which move whole molecules or free atoms against one another, weren't tested against measurement.", "The dispersion's lines are in the reciprocal axes of the conventional cell, and run from Γ up to the wave that doubles the primitive cell. A point with * is interpolated, which is least sure for the lowest branches, and can make a real mode imaginary. At ζ = 0 the longitudinal modes have their shift for that direction. A mode with * that lies below the lowest calculated one may be the interpolation's own error. Only the lowest and the highest modes are listed, and … stands for the rest.", "A negative frequency is an imaginary one.", "Wavevectors q are in the reciprocal axes of the conventional cell.", "The remaining notes are on the crystal's structure and ground state.", "In a crystal of molecules, the gap in r²SCAN+rVV10 was typically 35 to 45% narrower than by G₀W₀ in our tests."], "caution": "Some of these results are doubtful; see the notes after them.", "structure": {"cell": {"a": 6.821, "c": 24.566}, "sites": [["Rh", "3a", 0, 0, 0], ["O", "9e", 0.8163, 0, 0.5], ["N", "3b", 0, 0, 0.5], ["N", "6c", 0, 0, 0.1674], ["N", "6c", 0, 0, 0.379], ["H", "6c", 0, 0, 0.1256], ["H", "6c", 0, 0, 0.3372], ["H", "18f", 0.0015, 0.1445, 0.3916], ["H", "18f", 0.091, 0.1646, 0.1805], ["Cl", "18f", 0.0132, 0.4995, 0.6094]], "relaxed_in": "r²SCAN+rVV10", "starting_structure": "a measured one from the Crystallography Open Database"}, "values": {"has_imaginary_modes": true, "most_imaginary_frequency_cm-1": -144, "most_imaginary_at": "q = (0, 1/2, 1)", "highest_frequency_cm-1": 3409, "optical_frequencies_at_gamma_cm-1": [-133, -133, -117, -117, 63, 64, 64, 81, 81, 98, 98, 111, 123, 129, 129, 130, 133, 133, 152, 167, 167, 169, 181, 181, 185, 188, 188, 192, 192, 195, 195, 196, 210, 210, 219, 222, 222, 234, 269, 270, 280, 280, 309, 309, 314, 322, 385, 419, 731, 731, 815, 1085, 1375, 1375, 1386, 1400, 1418, 1438, 1438, 1439, 1445, 1445, 1458, 1458, 1481, 1481, 1680, 1680, 1691, 1691, 1699, 1699, 1706, 1706, 3259, 3259, 3298, 3311, 3336, 3336, 3337, 3337, 3366, 3368, 3373, 3373, 3380, 3380, 3380, 3383], "highest_longitudinal_frequency_at_gamma_cm-1": 3395, "frequencies_at_zone_boundary_cm-1": {"q = (0, 1/2, 1)": [-144, -132, -119, -46, 52, 55, 61, 77, 85, 88, 92, 96, 98, 106, 111, 123, 124, 131, 131, 142, 143, 150, 158, 165, 165, 170, 179, 184, 187, 198, 199, 202, 206, 208, 209, 216, 219, 219, 221, 227, 231, 271, 271, 282, 290, 303, 307, 307, 325, 390, 404, 732, 733, 815, 1085, 1354, 1359, 1412, 1419, 1421, 1429, 1438, 1442, 1445, 1454, 1458, 1472, 1475, 1483, 1678, 1683, 1684, 1692, 1696, 1701, 1701, 1711, 3262, 3263, 3302, 3303, 3336, 3337, 3338, 3341, 3367, 3370, 3372, 3374, 3376, 3377, 3381, 3408], "q = (1/2, 0, 1/2)": [-141, -130, -118, -56, 51, 51, 63, 80, 86, 88, 91, 99, 99, 104, 111, 124, 128, 129, 143, 144, 145, 151, 156, 164, 170, 170, 175, 184, 187, 192, 196, 198, 203, 206, 210, 211, 215, 222, 222, 228, 231, 271, 271, 282, 291, 304, 307, 307, 324, 390, 404, 732, 733, 815, 1085, 1358, 1358, 1411, 1418, 1421, 1430, 1438, 1442, 1444, 1454, 1459, 1475, 1479, 1481, 1680, 1683, 1686, 1688, 1697, 1701, 1701, 1708, 3262, 3263, 3301, 3304, 3336, 3336, 3337, 3344, 3367, 3371, 3373, 3375, 3375, 3378, 3379, 3408], "q = (0, 0, 3/2)": [-131, -131, -115, -115, 26, 26, 51, 51, 62, 71, 92, 92, 99, 100, 100, 122, 128, 128, 129, 131, 131, 150, 158, 164, 164, 183, 183, 186, 188, 188, 191, 191, 198, 198, 206, 206, 213, 220, 220, 239, 240, 269, 270, 280, 280, 309, 309, 315, 332, 386, 419, 731, 731, 816, 1085, 1375, 1375, 1399, 1401, 1432, 1438, 1438, 1439, 1446, 1446, 1457, 1457, 1481, 1481, 1679, 1679, 1689, 1689, 1694, 1694, 1714, 1714, 3258, 3260, 3298, 3311, 3336, 3336, 3337, 3337, 3366, 3373, 3373, 3376, 3380, 3380, 3382, 3390]}, "dispersion_cm-1": {"(ζ, 0, 0)": {"ζ = 0": [-133, -131, -117, -115, 0, 0, 0, 63, 64, 66, 81, 81, 98, 99, 111, 123, 129, 129, "…", 3375, 3380, 3380, 3383, 3395], "ζ = 3/4*": [-139, -126, -116, -96, 38, 50, 62, 65, 71, 85, 92, 94, 99, 102, 105, "…", 3375, 3377, 3379, 3383, 3399], "ζ = 3/2": [-144, -132, -119, -46, 52, 55, 61, 77, 85, 88, 92, 96, 98, 105, 111, "…", 3374, 3376, 3377, 3381, 3408]}, "(ζ, ζ, 0)": {"ζ = 0": [-133, -131, -117, -115, 0, 0, 0, 63, 64, 66, 81, 81, 98, 99, 111, 123, 129, 129, "…", 3375, 3380, 3380, 3383, 3395], "ζ = 1/3*": [-144, -128, -127, -25, 47, 68, 71, 74, 84, 87, 93, 96, 100, 110, 111, "…", 3374, 3377, 3378, 3379, 3409], "ζ = 3/8*": [-144, -129, -126, -31, 49, 68, 69, 74, 85, 85, 94, 95, 101, 106, 111, "…", 3374, 3377, 3377, 3380, 3409], "ζ = 1/2": [-144, -132, -119, -46, 52, 55, 61, 77, 85, 88, 92, 96, 98, 106, 111, "…", 3374, 3376, 3377, 3381, 3408]}, "(0, 0, ζ)": {"ζ = 0": [-133, -133, -117, -117, 0, 0, 0, 63, 64, 64, 81, 81, 98, 98, 111, 123, 129, 129, 130, 133, 133, 152, 167, 167, 179, "…", 3373, 3373, 3376, 3380, 3380, 3383, 3390], "ζ = 5/8*": [-135, -130, -116, -116, 14, 17, 37, 58, 61, 64, 83, 87, 97, 101, 108, "…", 3376, 3380, 3380, 3383, 3390], "ζ = 3/4*": [-135, -130, -116, -116, 17, 19, 43, 56, 59, 64, 85, 89, 97, 102, 107, "…", 3376, 3379, 3380, 3383, 3390], "ζ = 3/2": [-131, -131, -115, -115, 26, 26, 51, 51, 62, 71, 92, 92, 99, 100, 100, 122, 128, 128, 129, 131, 131, 150, 158, "…", 3373, 3373, 3376, 3380, 3380, 3382, 3390]}}, "density_of_states": {"bin_width_cm-1": 200, "percent_of_modes": [30, 20, 1, 2, 1, 1, 2, 13, 9, 0, 0, 0, 0, 0, 0, 0, 16, 1], "percent_imaginary": 4.3}, "mean_frequency_cm-1": null, "zero_point_energy_meV_per_atom": null, "vibrational_entropy_J_per_K_mol_atoms": null, "isochoric_heat_capacity_J_per_K_mol_atoms": null}, "ground_state": {"method": "r²SCAN+rVV10", "program": "our DFT code", "energy_above_hull_meV_per_atom": 97, "magnetic_order": "none"}, "notes_on_the_results": {"notes": ["There are imaginary modes at 4 of the 4 wavevectors that were calculated. The lowest calculated mode is 144i cm⁻¹ at q = (0, 1/2, 1). It has 91% of its kinetic energy on H. H moves furthest. So the crystal would distort at 0 K, unless zero-point motion prevents it. Heat can make such a structure stable, which harmonic phonons can't show.", "The sums over the modes don't count as values, since they need every mode to be real. With every imaginary mode, which is 4.3% of all, taken as a real one of the same size, the sums over the zone give a mean frequency of 1072 cm⁻¹, a zero-point energy of 199.3 meV per atom, and at 298 K an entropy of 17.9 and a heat capacity of 13.3 J/(K·mol of atoms). The lowest gap in the spectrum runs from 253 to 269 cm⁻¹."]}, "run_times": {"this_property": ["Our DFT code, r²SCAN+rVV10 single point, 147 runs: from 10 s (31 atoms, 128 k-points) to 92 s (62 atoms, 64 k-points) on 16 vCPUs, summing to 92 min.", "Our DFT code, r²SCAN DFPT permittivity and Born charges with their ground state (31 atoms, 4×4×4 k-mesh, further k-points of its own for the field's response): 14 s on 16 vCPUs (AMD EPYC).", "phonopy, phonon spectrum and thermal properties from given force constants (31 atoms): 12 s on 4 vCPUs (AMD EPYC).", "phonopy, phonon density of states from given force constants (31 atoms): 6 s on 4 vCPUs (AMD EPYC).", "phonopy, phonon dispersion from given force constants (31 atoms): 2 s on 4 vCPUs (AMD EPYC).", "Together these used 25 vCPU-hours."]}}